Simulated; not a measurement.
{"formula": "ZrRh6Ge4", "space_group": "P-6m2", "property": "relaxed structure and formation energy", "method": {"name": "r²SCAN", "program": "dft", "known_error": "On alloys and other crystals with few anions or none in our tests, it missed measured formation enthalpies by 0.05 eV per atom and volumes by 1.5% on average. Its competing phases and elements may have used any of our builds. Put on one zero, their energies agreed within 0.13 meV per atom in nine of ten, but about one magnetic run in fifty ended in another state."}, "notes": ["A learned potential took the relaxation's first steps, and DFT finished it. No distortion of lower symmetry was looked for, except any that an order of spins or orbitals brings, so the crystal may be unstable against one.", "The hull is built from a list of measured and predicted phases of these elements, in the same method. Most of those were relaxed by a learned potential and then loosely by DFT, which in a few left the potential's cell as it was.", "In our tests the cohesive energies of 22 transition metals missed by 0.4 eV per atom on average, and a compound carries its elements' errors in proportion.", "The states at the Fermi level are averaged over about 0.1 eV.", "A label such as Rh1 counts that element's sites, in the structure's order.", "The formation energy is relative to ω-Zr (lower in r²SCAN than its usual form), fcc Rh and diamond Ge.", "Our list of phases has no other structure of this formula, so none was compared."], "structure": {"cell": {"a": 7.152, "c": 3.737}, "sites": [["Zr", "1a", 0, 0, 0], ["Rh", "3j", 0.5333, 0.4667, 0], ["Rh", "3k", 0.1947, 0.8053, 0.5], ["Ge", "1c", "1/3", "2/3", 0], ["Ge", "3k", 0.8048, 0.1952, 0.5]], "relaxed_in": "r²SCAN", "before_relaxation": {"source": "a calculated one, made by putting other elements into a structure from the Materials Project or the Crystallography Open Database and relaxing it with the learned potential PET-OMat", "space_group": "P-6m2", "cell": {"a": 7.2, "c": 3.774}, "sites": [["Zr", "1a", 0, 0, 0], ["Rh", "3j", 0.5328, 0.4672, 0], ["Rh", "3k", 0.1939, 0.8061, 0.5], ["Ge", "1c", "1/3", "2/3", 0], ["Ge", "3k", 0.8042, 0.1958, 0.5]]}}, "values": {"formation_energy_eV_per_atom": -0.674, "energy_above_hull_meV_per_atom": 11, "cohesive_energy_eV_per_atom": 5.57, "band_gap_eV": 0.0, "states_at_fermi_level_per_eV_per_atom": 0.37, "unenhanced_sommerfeld_coefficient_mJ_per_K2_per_mol_of_atoms": 0.88, "density_g_per_cm3": 10.02, "volume_Å3_per_atom": 15.05, "magnetic_order": "none", "dimensions_of_bonding": 3, "is_polar": false, "nearest_neighbours_Å": {"Rh–Ge": 2.41, "Zr–Rh": 3.05}, "neighbours": {"Zr": "6 Rh at 3.05 Å, 6 Ge at 3.06 Å and 2 Zr at 3.74 Å [6 more Rh at 3.60 Å]", "Rh1": "5 Ge (1 at 2.48 and 4 at 2.51 Å) and 6 Rh (2 at 2.86 and 4 at 2.88 Å)", "Rh2": "4 Ge (2 at 2.41 and 2 at 2.54 Å), 6 Rh (4 at 2.88 and 2 at 2.97 Å) and 2 Zr at 3.05 Å [distorted cuboctahedron]", "Ge1": "9 Rh (3 at 2.48 and 6 at 2.54 Å) [tricapped trigonal prism]", "Ge2": "6 Rh (2 at 2.41 and 4 at 2.51 Å), 2 Ge at 2.96 Å and 2 Zr at 3.06 Å"}, "lowest_mixture_of_other_formulas": [{"formula": "RhGe", "space_group": "Pnma", "share_of_atoms": 0.636, "formation_energy_eV_per_atom": -0.558, "structure_is_from": "the Materials Project"}, {"formula": "Zr2Rh5Ge", "space_group": "Pbam", "share_of_atoms": 0.364, "formation_energy_eV_per_atom": -0.906, "structure_is_from": "Alexandria"}], "energy_above_that_mixture_meV_per_atom": 11}, "notes_on_the_results": {"notes": ["The relaxed crystal is itself among the listed phases, one from Alexandria.", "No lower state came from starting with parallel spins."]}, "run_times": {"relaxation_and_ground_state": ["The learned potential PET-MAD, first guess at the structure, which DFT may not use (11 atoms): 14 s on 4 vCPUs (AMD EPYC).", "r²SCAN single point, 4 runs (11 atoms): from 8 s (250 k-points, light settings) to 28 s (250 k-points, spin-polarised, light settings) on 4 vCPUs, summing to 71 s.", "r²SCAN single point (11 atoms, 250 k-points, spin-polarised, light settings): 6 s on 16 vCPUs (AMD EPYC).", "r²SCAN relaxation (11 atoms, 270 k-points, 5 steps): 7 s on 16 vCPUs (AMD EPYC).", "r²SCAN single point with band energies (11 atoms, 396 k-points, bands at 132 k-points): 33 s on 4 vCPUs (AMD EPYC 9R45).", "Together these used 11 vCPU-minutes."]}}